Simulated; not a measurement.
{"formula": "Ba4Mn3PuO12", "space_group": "C2/m", "property": "Bader charges", "method": {"name": "r²SCAN+U (U = 1.7 eV on Mn and 1 eV on Pu), with Bader's analysis of the density", "program": "our DFT code", "known_error": "In our tests on over 100 crystals, our DFT code's and VASP's mean charges of an element differed by 0.01 e in the median, and by about 0.3 e at most, in perchlorates, where our DFT code's match a calculation with all the electrons."}, "notes": ["A Bader charge is not an oxidation state: in a salt it's usually smaller, and in an alloy it also counts how the atoms share the space.", "Our own script averages the atoms' charges, and gives any maximum of the density on a bond between two like atoms of a non-metal or metalloid to those atoms.", "The values leave out spin–orbit coupling.", "The remaining notes are on the crystal's structure and ground state.", "An order of f orbitals can distort a crystal far more here than it really does.", "In our tests on oxides, the gap in r²SCAN with a U missed measured ones by 0.5 eV on average, and was about as often too wide as too narrow.", "With spin–orbit coupling a gap in r²SCAN+U is usually too narrow, so it needn't be nearer the real one than the gap without.", "r²SCAN+U can choose the wrong magnetic order, or give one to a crystal that really has none."], "caution": "The crystal's structure or ground state is in some doubt; see the notes after the results.", "structure": {"cell": {"a": 10.055, "b": 5.821, "c": 10.101, "beta": 108.96}, "sites": [["Ba", "4i", 0.2152, 0, 0.6542], ["Ba", "4i", 0.3693, 0, 0.1058], ["Mn", "2a", 0, 0, 0], ["Mn", "4i", 0.0899, 0, 0.2617], ["Pu", "2d", 0, 0.5, 0.5], ["O", "4i", 0.1025, 0, 0.8712], ["O", "4i", 0.2838, 0, 0.359], ["O", "8j", 0.0512, 0.2331, 0.3705], ["O", "8j", 0.1154, 0.2194, 0.125]], "relaxed_in": "r²SCAN+U (U = 1.7 eV on Mn and 1 eV on Pu)", "starting_structure": "a guess, made by putting other elements into another crystal's structure, and relaxing or resizing it with learned potentials"}, "values": {"mean_charges_e": {"Ba": 1.61, "Mn": 1.95, "Pu": 2.42, "O": -1.23}, "mean_basin_volumes_Å3": {"Ba": 22.5, "Mn": 6.6, "Pu": 15.1, "O": 12.9}}, "ground_state": {"method": "r²SCAN+U", "program": "our DFT code", "energy_above_hull_meV_per_atom": 0, "magnetic_order": "antiferromagnetic"}, "notes_on_the_results": {"notes": ["The remaining notes are on the crystal's structure and ground state.", "The crystal's relaxation began in space group R-3m with 20 atoms in the primitive cell, and didn't keep that symmetry.", "The ground state's moments on plutonium are the spins alone, without the orbital moments that spin–orbit coupling brings. The real moments on plutonium, and their order, may be quite different, or they may vanish.", "The ground state's band edges weren't searched for again with spin–orbit coupling, so its gap with that may be too wide."]}, "run_times": {"this_property": ["Our DFT code, r²SCAN+U single point with Bader charges (40 atoms, 80 k-points, spin-polarised): 3.5 min on 16 vCPUs (Intel Xeon)."]}}